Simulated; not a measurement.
{"formula": "AgGaTe2", "space_group": "I-42d", "property": "point defect", "of": {"defect": "Ga vacancy"}, "method": {"name": "r²SCAN+rVV10 supercell at one k-point, searched from several starting structures in PBEsol, corrected for its size, and set against HSE06's band edges, with the energies of the states that are stable or nearly so from a larger supercell of 96 atoms", "program": "VASP 6.6.1, with our DFT code for the band edges and the permittivity, and pydefect 0.10.1 for the correction", "known_error": "This sort of defect wasn't checked systematically, but donors' levels deeper than 0.1 eV were 0.4 eV from measured ones on average, and anion vacancies' 0.6 eV; formation energies were 0.5 eV off for Schottky and Frenkel pairs, nearly all in halides, and a like calculation of neutral oxygen vacancies was 0.8 eV off; those tests had no larger supercell."}, "notes": ["Charges from +3 to −3 were calculated, in a supercell of 48 atoms whose images lie 11.7 Å apart. There, at one mean-value k-point, away from Γ, VASP relaxed 32 defect structures with PBEsol, and then, with r²SCAN+rVV10, the best at each charge that the defect held. A relaxation stops, often at its first step in the second functional, once it is predicted to gain under 4 meV more in the first or 8 meV in the second, and that gain is counted. One that runs out of steps may have up to 50 meV left. The size correction (after Kumagai and Oba) uses a static permittivity of 11.9 to 12.3 by axis.", "At a charge of −1 or above, the vacancy's holes can bond the anions around it in many ways. So further starting structures brought those anions together, or moved one towards the empty site. The most promising new structures, if any, were also relaxed in r²SCAN+rVV10, and count where it finds them clearly lower. A still lower one isn't ruled out.", "The remaining notes are on the crystal's structure and ground state.", "r²SCAN+rVV10 puts Cu's and Ag's filled d levels too high, so such a compound's gap is typically 0.6 to 1.1 eV too narrow, and can close.", "With spin–orbit coupling a gap in r²SCAN+rVV10 is usually too narrow, so it needn't be nearer the real one than the gap without."], "caution": "Some of these results are doubtful; see the notes after them.", "structure": {"cell": {"a": 6.327, "c": 12.049}, "sites": [["Ag", "4a", 0, 0, 0], ["Ga", "4b", 0, 0, 0.5], ["Te", "8d", 0.2685, 0.25, 0.125]], "relaxed_in": "r²SCAN+rVV10", "starting_structure": "a measured one from the Crystallography Open Database"}, "values": {"host_band_gap_eV": 1.24, "stable_charges": null, "transition_levels": [{"charges": "0/-1", "above_valence_band_eV": null, "below_conduction_band_eV": null}, {"charges": "-1/-2", "above_valence_band_eV": null, "below_conduction_band_eV": null}, {"charges": "-2/-3", "above_valence_band_eV": null, "below_conduction_band_eV": null}], "formation_energy_with_fermi_level_at_valence_band_top_eV": {"0": 1.9, "-1": null, "-2": null, "-3": 3.13}, "formation_energy_with_fermi_level_in_mid_gap_eV": null, "growth_for_these_energies": {"favours_the_defect": "most", "chemical_potentials_from_elements_at_0_K_eV": {"Ga": -1.08}, "in_equilibrium_with": ["elemental Te", "solid Ag₂Te from the Materials Project"]}, "opposite_growth": {"chemical_potentials_from_elements_at_0_K_eV": {"Ga": -0.46}, "in_equilibrium_with": ["elemental Ag", "solid GaTe from the Materials Project"], "adds_to_formation_energy_eV": 0.62}, "unpaired_electrons": {"0": 1, "-1": 2, "-2": 1, "-3": 0}}, "ground_state": {"method": "r²SCAN+rVV10", "program": "our DFT code", "energy_above_hull_meV_per_atom": 0, "magnetic_order": "none"}, "notes_on_the_results": {"notes": ["Aligned by the mean electrostatic potential, HSE06's valence-band top lies 0.27 eV below r²SCAN+rVV10's, and its conduction-band bottom 0.22 eV above r²SCAN+rVV10's, whose gap is 0.76 eV with the supercell's settings. These values leave out spin–orbit coupling, which narrows the ground state's gap by 0.18 eV. Unless it is said below, a deep level stays put while those edges move, so its depth changes by that edge's shift.", "With r²SCAN+rVV10, VASP also relaxed the states that are stable or nearly so in a larger supercell, of 96 atoms whose images lie 14.7 Å apart, and corrected them likewise. That changed their energies by −0.02 eV at 0, +0.05 eV at −1, +0.05 eV at −2 and −0.06 eV at −3. The results include those changes, while the structures, the relaxation that follows a capture and the energy of any state that wasn't run there are the first cell's. Counting from the valence-band top, the first cell alone gave (0/−1) at 0.08 eV; (−1/−2) at 0.26 eV; (−2/−3) at 0.94 eV. Not all of that is settled. A still larger cell might move (−2/−3) by up to as much again, either way.", "Not every state passed its checks in the larger supercell: at a charge of +1, a carrier that was held in the first cell didn't stay localised there. So that cell gives no settled energy at a charge of +1. Any figure for that charge is only rough, and takes its change from the nearest states that passed, as −0.02 eV at +1.", "It isn't known whether the defect can turn positive. At a charge of 0 and −1 the hole has a wide orbital made of the band's own states, so that hole's energy is counted from the valence-band top, and moves with it from r²SCAN to HSE06.", "At a charge of −3, its 4 nearest Te (at first 2.63 Å away) move about 0.25 Å inwards. At a charge of −2, with one unpaired electron and 37% of the atoms' spin on two Te, its 4 nearest Te (at first 2.63 Å away) move about 0.25 Å inwards. At a charge of −1, with two unpaired electrons and 42% of the atoms' spin on four Te, its 4 nearest Te (at first 2.63 Å away) move about 0.25 Å inwards. At a charge of 0, with one unpaired electron and 37% of the atoms' spin on two Te, its 4 nearest Te (at first 2.63 Å away) move by 0.1 to 0.6 Å inwards, and two Te have formed a bond of 3.09 Å.", "At a charge of +1 it or the atoms near it can rearrange, but the best such structure that was found seems to miss being stable by 0.29 eV (which isn't settled) where it comes nearest: one Te atom nearby moves 1.7 Å towards the site, and then has 1 Ga at 2.91 Å and 3 Te at 2.92 to 3.44 Å.", "The following capture's numbers are only for information, and aren't settled, since the energy of one of its two charges isn't. At a charge of −3 the defect can capture a hole from the valence-band top, which frees 0.82 eV. The atoms then move, by 1.9 amu^½ Å in mass-weighted distance, and give 0.06 eV to phonons, so the emission peaks at 0.76 eV. They relax too little within the cell for the phonons' energy to be told from noise, but by a classical estimate the band is 0.13 eV wide at half its height at 300 K. As it came, that energy is 19 meV, for a Huang–Rhys factor of 3.0, which is only for information. The two states' parabolas cross 2.6 eV up, which is the classical barrier to capture without light. Any error in HSE06's gap passes into these energies. With so little relaxation the barrier can't be told from noise either. In our tests in GaN, this method's emission peaks were 0.15 to 0.9 eV too low.", "This method gives each carrier all of its band edge's move from r²SCAN to HSE06, or none of it, though a carrier may really take a part. Carriers that several atoms near the defect share, or that spread widely only in the larger supercell, are given none, which may leave the calculated state too low at a charge of +3, +2, +1, 0, −1 and −2. So the energy at a charge of +3, +1, −1 or −2 turns on that, and isn't settled. That leaves the list of stable charges and the levels (0/−1), (−1/−2) and (−2/−3) unsettled.", "With the Fermi level at the conduction-band bottom, Ag on Ga's site and a distant vacancy of Ag together seem to cost less, so there this vacancy may turn into such a pair.", "These numbers aren't settled, and are only for information. The charges that came out stable are 0, −1, −2 and −3. With the Fermi level at the valence-band top, the formation energy came out at 2.57 eV at a charge of +3, 2.19 eV at +1, 2.05 eV at −1 and 2.31 eV at −2. Counted from the valence-band top, the runs put the level (0/−1) at 0.15 eV, the level (−1/−2) at 0.26 eV and the level (−2/−3) at 0.82 eV. In mid-gap the formation energy came out at 1.07 eV.", "With the Fermi level at the valence-band top, the formation energy is 2.43 eV at a charge of +2. By these runs that charge is never stable, and in a larger cell the defect may not keep it.", "With the Fermi level less than 0.20 eV below the conduction-band bottom its energy is below zero, so it would form until it had pushed the Fermi level back.", "The size correction reaches 1.7 eV in the first supercell, so the energy at a charge of −3 is less sure. Each charge's spin was chosen at a k-point that splits degenerate levels, and in PBEsol unless another came close there, so a higher one may be the true one. Only the nearest neighbours are listed, so longer bonds may be left out.", "The remaining notes are on the crystal's structure and ground state.", "Learned potentials relaxed some other structures of this formula and put them higher, and DFT didn't calculate them, so one may still be lower."]}, "run_times": {"this_property": ["Our DFT code, r²SCAN single point, 2 runs (8 atoms): 6 s (36 k-points) and 11 s (147 k-points) on 4 vCPUs (AMD EPYC).", "Our DFT code, r²SCAN single point with band energies, 3 runs (8 atoms): from 11 s (5×5×5 k-mesh, bands at 3 k-points) to 21 s (5×5×5 k-mesh, bands at 61 k-points) on 4 vCPUs, summing to 43 s.", "Our DFT code, HSE06 single point with band energies (8 atoms, 75 k-points, bands at 1 k-point): 46 s on 16 vCPUs (Intel Xeon 6975P-C).", "Our DFT code, HSE06 single point (8 atoms, 75 k-points): 53 s on 16 vCPUs (Intel Xeon).", "Our DFT code, r²SCAN DFPT Γ-point phonons, permittivity and Born charges with their ground state (8 atoms, 147 k-points, further k-points of its own for the field's response): 2.3 min on 16 vCPUs (AMD EPYC).", "pydefect, finite-size charge corrections, 43 runs: 2 to 3 s each on 4 vCPUs, summing to 99 s.", "Its runs, timed or not, include those on the perfect crystal, and any on an element, but not those behind its hull of competing phases."]}}